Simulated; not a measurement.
{"formula": "Hf2Pd2AlSb", "space_group": "I-42d", "property": "self-trapping of a carrier as a small polaron", "of": {"carrier": "hole"}, "method": {"name": "r²SCAN supercell at one k-point, searched from several distortions in PBEsol, with the carrier's self-interaction avoided by taking its energy from an orbital of the distorted, neutral cell and its forces from a run with a twentieth of it", "program": "VASP 6.6.1, with our DFT code for the permittivities", "known_error": "In 34 cases in oxides and halides, of which only three were free holes, it agreed with measurement on whether a carrier traps itself."}, "notes": ["The values leave out spin–orbit coupling.", "The remaining notes are on the crystal's structure and ground state.", "In an intermetallic compound, boride, carbide or silicide of a transition metal, the gap in r²SCAN can be too wide as well as too narrow."], "values": {"trapping_energy_eV": 0.0}, "structure": {"cell": {"a": 6.245, "c": 12.492}, "sites": [["Hf", "8c", 0, 0, 0.2449], ["Pd", "8d", 0.2425, 0.25, 0.125], ["Al", "4a", 0, 0, 0], ["Sb", "4b", 0, 0, 0.5]], "relaxed_in": "r²SCAN", "starting_structure": "a calculated one from the Open Quantum Materials Database"}, "ground_state": {"method": "r²SCAN", "program": "our DFT code", "energy_above_hull_meV_per_atom": 0, "magnetic_order": "none"}, "notes_on_the_results": {"notes": ["The supercell has 60 atoms, and its images lie 11.7 Å apart. In that cell, at one mean-value k-point, away from Γ, VASP relaxed three starting distortions with PBEsol, in which none bound the hole, and then the likeliest of them with r²SCAN. In r²SCAN, at that k-point, the undistorted cell's highest filled orbital is 58% on Hf, 34% on Pd and 6% on Al, counting only what lies within spheres about the atoms.", "No self-trapped hole was found. From the likeliest starting structure it spread too far to count as localised in both functionals, even when the forces that it exerts on the atoms were artificially increased. So the trapping energy is given as 0. A large polaron, wider than the cell, isn't ruled out.", "A starting distortion around a single atom was calculated for Hf, Pd and Sb, and for no other element. Much of the valence-band top lies on Pd."]}, "run_times": {"this_property": ["Our DFT code, r²SCAN single point (12 atoms, 36 k-points): 18 s on 4 vCPUs (Intel Xeon).", "Our DFT code, r²SCAN DFPT Γ-point phonons, permittivity and Born charges with their ground state (12 atoms, 147 k-points, further k-points of its own for the field's response): 4.9 min on 16 vCPUs (Intel Xeon)."]}}